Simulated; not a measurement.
{"conductor": "Au (fcc)", "space_group": "Fm-3m (225)", "shape": "a free-standing (111) film", "atoms_in_the_bare_cut's_repeat": "Au10", "nominal_thickness_nm_at_r²SCAN's_lattice": 2.38, "series": ["The (111) films of Au (fcc)"], "about": "The ballistic conductance counts the channels that are open along the current, with the atoms at rest. It's the most that this perfect periodic structure could pass, with ideal contacts, and isn't a resistivity: a real line conducts far less once it's longer than a mean free path, and roughness can scatter its surface's states most.", "method": "Plane-wave PAW DFT in VASP, in r²SCAN, PBEsol, RPBE and PBEsol+SOC, at 450 eV, with the datasets Au, about 15 Å of vacuum and no dipole correction. The structure is r²SCAN's, and in PBEsol and RPBE it's scaled evenly to that method's own bulk volume, without being relaxed again. PBEsol+SOC adds spin–orbit coupling to PBEsol's converged potential, without further self-consistency. The self-consistent run, which gives the work function, has a Gaussian smearing of 0.06 eV, and k-points that span 96 Å or more. In its fixed potential we took the bands and their slopes at 1062 k-points in r²SCAN, on a mesh that is 3 times as fine near the Fermi level. Our own script then continued each level linearly across its cell of that mesh, found the chemical potential at 300 K, and averaged the number of open channels over the electrons' energies. The bulk's values are calculated likewise, along the same direction. The nominal thickness is that of a layer that holds the conductor's atoms at the bulk's mean volume for an atom. The excess energy is at 0 K, over as much of the bulk crystal as its atoms make. 1 fΩ m² is 10⁻¹⁵ Ω m², and one quantum is 77.5 µS.", "structure_found_by": "It's a flat cut through the crystal. It keeps r²SCAN's bulk lattice along its plane, in the shortest repeat. PBEsol relaxed all its atoms, both as cut and from a shaken start with no symmetry. The shaken one ended no lower, to within 5 meV, so r²SCAN then relaxed the other. Longer repeats and other packings weren't searched, so it needn't be the lowest form, and a real film might reconstruct or break up. r²SCAN's relaxation has 0.1 eV of smearing, and k-points that span 40 Å or more. With those it also tried a start with parallel moments and one with mixed signs. No moment of 0.1 μB stayed that lowers the cell by 3 meV, so the final runs start with no spin.", "tests": "Our sums gave free electrons' exact conductance within 1% in one, two and three dimensions, but they can miscount at a node or a small gap, usually upwards, unless the mesh there is very fine. Several metals' bulk conductances are within about 1% of those that a second code, our DFT code, gave by another method, and CoSi's and CuAl2's within 3%. A finer mesh moved most tested bulks' by at most about 1%. In seven films, of Cu, Ru, Mo, NiAl, MoP, CoSi and NbAs, a cutoff of 600 eV, 5 Å more vacuum, denser k-points or a finer mesh for the bands moved r²SCAN's conductance by at most 1.1%, its excess energy by 0.4% and its work function by 0.03 eV (0.7%). ", "lab_check": "The conductance hasn't been checked against measurements. The work functions missed our check, on 24 clean faces of ten elements, in films of 1.5 nm or more, against Derry, Kern and Worth's recommended values (as arXiv:1902.07811 quotes them). On average r²SCAN's were 0.28 eV (5.9%) off, PBEsol's 0.20 eV (4.2%) and RPBE's 0.41 eV (8.7%), mostly too low, where our mark was 5%. Their changes between faces were 38 to 43% off, against a mark of 35%, though about 89% had the right sign.", "results": {"r²SCAN": {"ballistic_conductance_along": {"[10-1]": {"in_quanta_of_2e2_over_h_per_nm_of_width": 28.0, "per_area_of_the_cross_section_per_fOhm_m2": 0.91, "the_bulk's_per_fOhm_m2": 0.902, "over_the_bulk's": 1.01, "quanta_with_the_chemical_potential_shifted_by_eV": {"-0.2": 27.0, "-0.1": 27.5, "+0.1": 28.3, "+0.2": 28.4}, "conductivity_over_the_bulk's_if_all_states_had_one_lifetime": 0.967}, "[1-21]": {"in_quanta_of_2e2_over_h_per_nm_of_width": 26.0, "per_area_of_the_cross_section_per_fOhm_m2": 0.844, "the_bulk's_per_fOhm_m2": 0.865, "over_the_bulk's": 0.975, "quanta_with_the_chemical_potential_shifted_by_eV": {"-0.2": 25.0, "-0.1": 25.5, "+0.1": 26.3, "+0.2": 26.4}, "conductivity_over_the_bulk's_if_all_states_had_one_lifetime": 0.967}}, "density_of_states_at_the_chemical_potential_per_eV_and_atom_of_the_conductor": 0.283, "the_bulk's_density_of_states": 0.27, "work_function_eV": 5.15, "excess_energy_eV_per_atom": 0.08, "excess_energy_per_nominal_surface_J_m2": 0.87}, "PBEsol": {"lengths_scaled_by": 0.9891, "ballistic_conductance_along": {"[10-1]": {"in_quanta_of_2e2_over_h_per_nm_of_width": 28.2, "per_area_of_the_cross_section_per_fOhm_m2": 0.928, "the_bulk's_per_fOhm_m2": 0.918, "over_the_bulk's": 1.01, "quanta_with_the_chemical_potential_shifted_by_eV": {"-0.2": 27.5, "-0.1": 28.0, "+0.1": 28.5, "+0.2": 28.7}, "conductivity_over_the_bulk's_if_all_states_had_one_lifetime": 0.958}, "[1-21]": {"in_quanta_of_2e2_over_h_per_nm_of_width": 26.1, "per_area_of_the_cross_section_per_fOhm_m2": 0.859, "the_bulk's_per_fOhm_m2": 0.883, "over_the_bulk's": 0.972, "quanta_with_the_chemical_potential_shifted_by_eV": {"-0.2": 25.5, "-0.1": 25.9, "+0.1": 26.4, "+0.2": 26.6}, "conductivity_over_the_bulk's_if_all_states_had_one_lifetime": 0.958}}, "density_of_states_at_the_chemical_potential_per_eV_and_atom_of_the_conductor": 0.296, "the_bulk's_density_of_states": 0.284, "work_function_eV": 5.28, "excess_energy_eV_per_atom": 0.089, "excess_energy_per_nominal_surface_J_m2": 0.98}, "RPBE": {"lengths_scaled_by": 1.0173, "ballistic_conductance_along": {"[10-1]": {"in_quanta_of_2e2_over_h_per_nm_of_width": 27.4, "per_area_of_the_cross_section_per_fOhm_m2": 0.875, "the_bulk's_per_fOhm_m2": 0.873, "over_the_bulk's": 1.0, "quanta_with_the_chemical_potential_shifted_by_eV": {"-0.2": 26.4, "-0.1": 26.9, "+0.1": 27.8, "+0.2": 27.9}, "conductivity_over_the_bulk's_if_all_states_had_one_lifetime": 0.968}, "[1-21]": {"in_quanta_of_2e2_over_h_per_nm_of_width": 25.4, "per_area_of_the_cross_section_per_fOhm_m2": 0.812, "the_bulk's_per_fOhm_m2": 0.836, "over_the_bulk's": 0.972, "quanta_with_the_chemical_potential_shifted_by_eV": {"-0.2": 24.4, "-0.1": 25.0, "+0.1": 25.8, "+0.2": 25.9}, "conductivity_over_the_bulk's_if_all_states_had_one_lifetime": 0.968}}, "density_of_states_at_the_chemical_potential_per_eV_and_atom_of_the_conductor": 0.304, "the_bulk's_density_of_states": 0.295, "work_function_eV": 4.96, "excess_energy_eV_per_atom": 0.049, "excess_energy_per_nominal_surface_J_m2": 0.51}, "PBEsol+SOC": {"lengths_scaled_by": 0.9891, "ballistic_conductance_along": {"[10-1]": {"in_quanta_of_2e2_over_h_per_nm_of_width": 28.2, "per_area_of_the_cross_section_per_fOhm_m2": 0.926, "the_bulk's_per_fOhm_m2": 0.917, "over_the_bulk's": 1.01, "quanta_with_the_chemical_potential_shifted_by_eV": {"-0.2": 27.5, "-0.1": 27.9, "+0.1": 28.5, "+0.2": 28.7}, "conductivity_over_the_bulk's_if_all_states_had_one_lifetime": 0.957}, "[1-21]": {"in_quanta_of_2e2_over_h_per_nm_of_width": 26.1, "per_area_of_the_cross_section_per_fOhm_m2": 0.859, "the_bulk's_per_fOhm_m2": 0.884, "over_the_bulk's": 0.972, "quanta_with_the_chemical_potential_shifted_by_eV": {"-0.2": 25.5, "-0.1": 25.8, "+0.1": 26.4, "+0.2": 26.6}, "conductivity_over_the_bulk's_if_all_states_had_one_lifetime": 0.957}}, "density_of_states_at_the_chemical_potential_per_eV_and_atom_of_the_conductor": 0.311, "the_bulk's_density_of_states": 0.3}}, "agreement_on_the_conductance_per_area": {"[10-1]": {"range_across_methods_as_percent_of_their_mean": 6, "it_is": "within 3% of the bulk's in at least one method"}, "[1-21]": {"range_across_methods_as_percent_of_their_mean": 6, "it_is": "within 3% of the bulk's in at least one method"}}, "inside_the_film": {"about": "In r²SCAN. The shares of the conductance along [10-1] weigh each state by its projections on the atoms' spheres, which favour d orbitals.", "layers": 10, "spacings_of_the_top_layers_in_the_bulk_and_here_A": [[2.383, 2.419], [2.383, 2.366], [2.383, 2.37]], "percent_of_the_conductance_by_layer_from_the_top": [["Au", 10.6], ["Au", 9.8], ["Au", 9.9], ["Au", 9.9], ["Au", 9.9], ["Au", 9.9], ["Au", 9.9], ["Au", 9.9], ["Au", 9.8], ["Au", 10.6]]}, "structure_in_r²SCAN": {"repeat_A": [[2.9184, 0.0, 0.0], [1.4592, 2.5274, 0.0]], "currents'_directions": {"[10-1]": [1.0, 0.0, 0.0], "[1-21]": [0.0, -1.0, 0.0]}, "atoms_A": [["Au", 0.0, 0.0, 7.478], ["Au", 2.918, 1.685, 9.897], ["Au", 1.459, 0.842, 12.263], ["Au", 0.0, 0.0, 14.633], ["Au", 2.918, 1.685, 17.013], ["Au", 1.459, 0.842, 19.387], ["Au", 0.0, 0.0, 21.767], ["Au", 2.918, 1.685, 24.137], ["Au", 1.459, 0.842, 26.503], ["Au", 0.0, 0.0, 28.922]]}, "run_times": ["r²SCAN relaxation of a bulk crystal, in VASP, 2 runs (1 atoms): 11 to 29 s each on 16 vCPUs (AMD EPYC, Intel Xeon).", "r²SCAN bands of a bulk crystal, in VASP (1 atoms): 140 s on 16 vCPUs (AMD EPYC).", "PBEsol relaxation of a bulk crystal, in VASP, 2 runs (1 atoms): 5 to 12 s each on 16 vCPUs (AMD EPYC).", "PBEsol bands of a bulk crystal, in VASP (1 atoms): 50 s on 16 vCPUs (AMD EPYC).", "RPBE relaxation of a bulk crystal, in VASP, 2 runs (1 atoms): 8 to 11 s each on 16 vCPUs (AMD EPYC).", "RPBE bands of a bulk crystal, in VASP (1 atoms): 76 s on 16 vCPUs (Intel Xeon).", "PBEsol bands with spin–orbit coupling of a bulk crystal, in VASP (1 atoms): 169 s on 16 vCPUs (Intel Xeon).", "PBEsol relaxation of a film, in VASP, 2 runs (10 atoms): 273 to 916 s each on 16 vCPUs (AMD EPYC).", "r²SCAN relaxation of a film, in VASP (10 atoms): 469 s on 16 vCPUs (Intel Xeon).", "r²SCAN single point of a film, in VASP, 2 runs (10 atoms): 247 to 264 s each on 16 vCPUs (AMD EPYC, Intel Xeon).", "r²SCAN bands of a film, in VASP (10 atoms): 3,731 s on 16 vCPUs (Intel Xeon).", "r²SCAN single point of a bulk crystal, in VASP (1 atoms): 215 s on 16 vCPUs (AMD EPYC).", "PBEsol bands of a film, in VASP (10 atoms): 2,400 s on 16 vCPUs (AMD EPYC).", "PBEsol single point of a bulk crystal, in VASP (1 atoms): 62 s on 16 vCPUs (AMD EPYC).", "RPBE bands of a film, in VASP (10 atoms): 2,487 s on 16 vCPUs (AMD EPYC).", "RPBE single point of a bulk crystal, in VASP (1 atoms): 89 s on 16 vCPUs (AMD EPYC).", "PBEsol bands with spin–orbit coupling of a film, in VASP (10 atoms): 7,521 s on 16 vCPUs (AMD EPYC)."]}